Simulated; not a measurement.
{"formula": "RbK2InBr4", "space_group": "P2/m", "property": "band gap", "method": {"name": "HSE06, without phonons or spin–orbit coupling, but for the values that name the coupling", "program": "dft", "known_error": "In our tests on 31 oxides and halides of Zn, Cd, Ga, In, Ge, Sn or Sb, HSE06's gap was nearly always narrower than the measured one, by 0.55 eV on average."}, "notes": ["Coordinates of k are in the reciprocal axes of the conventional cell."], "structure": {"cell": {"a": 8.073, "b": 4.672, "c": 8.165, "beta": 109.28}, "sites": [["Rb", "1a", 0, 0, 0], ["K", "1f", 0, 0.5, 0.5], ["K", "1g", 0.5, 0, 0.5], ["In", "1e", 0.5, 0.5, 0], ["Br", "2m", 0.2515, 0, 0.7423], ["Br", "2n", 0.258, 0.5, 0.2602]], "relaxed_in": "r²SCAN+rVV10", "starting_structure": "a calculated one from the Alexandria database"}, "values": {"band_gap_eV": 3.94, "gap_type": "indirect", "valence_top_at": "zone-boundary point k = (0, 0, 0.5)", "conduction_bottom_at": "zone-boundary point k = (0.5, 0, 0)", "least_direct_gap_eV": 3.99, "least_direct_gap_at": "zone-boundary point k = (0.5, 0, 0)", "band_gap_with_spin_orbit_eV": 3.91}, "ground_state": {"method": "r²SCAN+rVV10", "program": "dft", "energy_above_hull_meV_per_atom": 29, "band_gap_eV": 3.43, "magnetic_order": "none"}, "notes_on_the_results": {"notes": ["The gap with spin–orbit coupling is HSE06's, less the 0.03 eV that the coupling takes from the gap in r²SCAN on this structure."]}, "run_times": {"this_property": ["HSE06 single point with band energies (8 atoms, 16 k-points, bands at 1 k-point): 13 s on 16 vCPUs (Intel Xeon).", "r²SCAN single point, 2 runs (8 atoms): 10 s (32 k-points) and 10 s (140 k-points) on 4 vCPUs (Intel Xeon).", "r²SCAN single point with band energies (8 atoms, 32 k-points, bands at 97 k-points): 5 s on 16 vCPUs (Intel Xeon).", "r²SCAN single point with band energies (8 atoms, 32 k-points, bands at 36 k-points): 18 s on 4 vCPUs (Intel Xeon).", "r²SCAN+SOC single point with band energies (8 atoms, 32 k-points, with a search for the band edges over many further k-points): 8 s on 16 vCPUs (Intel Xeon).", "Together these used 9.5 vCPU-minutes.", "Of these, the runs added for a study of the band edges with spin–orbit coupling (methods run: r²SCAN, r²SCAN+SOC) used 6.0 vCPU-minutes.", "A calculation may also rest on runs that weren't added for it."]}}